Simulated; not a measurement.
{"formula": "Zr3NiPd2Zn3", "space_group": "P-62m", "property": "orbital make-up of the electronic states", "method": {"name": "r²SCAN, with Löwdin's projections of the states", "program": "our DFT code", "known_error": "In our tests on 61 crystals, our DFT code and VASP agreed within 0.05 eV on a centre and 1 point on a share nine times in ten, but another choice of orbitals often changes a share by 10 to 60% of itself, and typically moves a centre by 0.1 eV, or by 0.3 for an early metal's d and 0.7 for a metal's p."}, "notes": ["Our DFT code projects the states on free atoms' orbitals, made orthogonal by Löwdin's method, and our own script averages over energy, so counts and shares are approximate.", "A shell's centre is the mean energy of the middle 80% of its filled states, over all its element's atoms, and its marks are the means around their 10% and 90% points. Its count includes its share of the bonds, so a formally empty shell has one too.", "In our tests against measurement (in arXiv:1505.05245 and arXiv:2007.11150), r²SCAN put the d states of Zn and Cd 1.6 to 3.2 eV too high.", "Energies are from the Fermi level, and states are counted down to −12 eV, or −17 for Zr 4d and Zn 3d. A shell may have gaps between its marks, so its centre is a mean and needn't be a level. Weight in a distant band can pull a mark far out, and the centre too.", "Densities of states are of both spins, and are converged to about 5%, except beside narrow peaks and in dips. Those at the Fermi level are averaged over about 0.1 eV, so beside a steep edge they take in its tail.", "The rest of the states lies in shells that aren't named, such as most elements' outer s, or in no orbital, as between the atoms. Most metals' empty p shells aren't projected on, so their neighbours' counts and shares take in part of that weight."], "structure": {"cell": {"a": 7.015, "c": 3.522}, "sites": [["Zr", "3f", 0.3945, 0, 0], ["Ni", "1a", 0, 0, 0], ["Pd", "2d", "1/3", "2/3", 0.5], ["Zn", "3g", 0.7504, 0, 0.5]], "relaxed_in": "r²SCAN", "starting_structure": "a calculated one from the Open Quantum Materials Database"}, "values": {"filled_shells": {"Zr 4d": {"electrons_per_atom": 3.2, "centre_eV": -2.24, "lower_mark_eV": -5.3, "upper_mark_eV": -0.2}, "Ni 3d": {"electrons_per_atom": 9.0, "centre_eV": -1.91, "lower_mark_eV": -2.9, "upper_mark_eV": -1.0}, "Pd 4d": {"electrons_per_atom": 9.2, "centre_eV": -4.09, "lower_mark_eV": -5.1, "upper_mark_eV": -2.9}, "Zn 3d": {"electrons_per_atom": 9.9, "centre_eV": -7.21, "lower_mark_eV": -7.4, "upper_mark_eV": -6.9}}, "states_at_the_fermi_level_per_eV_per_atom": 0.7, "mean_states_per_eV_per_atom_in_ranges_from_the_fermi_level": {"−1.5 to 0 eV": 0.61, "−0.3 to 0 eV": 0.78, "0 to 0.3 eV": 0.71, "0 to 1.5 eV": 0.62}, "shares_at_the_fermi_level_percent": {"Zr 4d": 59, "Ni 3d": 7, "Pd 4d": 5, "Zn 3d": 1, "the rest": 28}, "states_at_the_fermi_level_per_eV_per_atom_of_its_element": {"Zr 4d": 1.24, "Ni 3d": 0.45, "Pd 4d": 0.16, "Zn 3d": 0.014}}, "ground_state": {"method": "r²SCAN", "program": "our DFT code", "energy_above_hull_meV_per_atom": 26, "magnetic_order": "none"}, "notes_on_the_results": {"notes": ["Within 1.5 eV of the Fermi level the density of states, per eV and atom and averaged over about 0.1 eV, is highest (0.91) at the upper end of that range. Within 1.5 eV of the Fermi level it is lowest (0.38) at −1.40 eV."]}, "run_times": {"this_property": ["Our DFT code, r²SCAN single point with density of states (9 atoms, 360 k-points, 2,299-point k-mesh for the density of states): 26 s on 16 vCPUs (AMD EPYC)."]}}